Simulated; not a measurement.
{"formula": "LaNb3O9", "space_group": "P2_1/m", "property": "spin–orbit splittings at the band edges", "method": {"name": "r²SCAN with spin–orbit coupling", "program": "dft", "known_error": "In our tests on 11 semiconductors with no atom heavier than tellurium, r²SCAN's split-off energies were typically 5% under the measured ones (in Carrier and Wei, arXiv:cond-mat/0403409), while its gaps are usually too narrow, and its spin splittings have had only one test against measurement (Sakano et al., arXiv:1205.3005)."}, "notes": ["The bands, and so the gap, were made self-consistent with spin–orbit coupling, with no atom moved.", "The crystal has an inversion, which with time reversal keeps every level twofold, so no band's spins are split.", "Coordinates of k are in the reciprocal axes of the conventional cell.", "The remaining notes are on the crystal's structure and ground state.", "In a wide-gap oxide of Ti, V, Nb, Ta, Mo or W, the gap in r²SCAN is typically 0 to 15% below the measured edge of absorption, by our tests."], "values": {"r²SCAN_gap_without_the_coupling_eV": 3.07, "r²SCAN_gap_with_the_coupling_eV": 3.07, "valence_top_at": "near k = (0.12, 0.17, −0.17)", "conduction_bottom_at": "zone-boundary point k = (0, 0, 0.5)", "valence_spin_splitting_meV": 0, "valence_spin_splitting_coefficient_α_eV_Å": 0, "conduction_spin_splitting_meV": 0, "conduction_spin_splitting_coefficient_α_eV_Å": 0}, "measured": ["Measured on LaNb3O9 (perovskite): band gap 3.22 eV."], "structure": {"cell": {"a": 5.479, "b": 7.592, "c": 8.216, "beta": 91.99}, "sites": [["La", "2e", 0.033, 0.25, 0.4358], ["Nb", "2a", 0, 0, 0], ["Nb", "4f", 0.4774, 0.0079, 0.7014], ["O", "2e", 0.08, 0.25, 0.9868], ["O", "2e", 0.3599, 0.25, 0.6636], ["O", "2e", 0.4487, 0.25, 0.3105], ["O", "4f", 0.157, 0.5511, 0.7879], ["O", "4f", 0.2692, 0.5357, 0.4658], ["O", "4f", 0.3156, 0.5468, 0.1219]], "relaxed_in": "r²SCAN", "starting_structure": "a calculated one from the Alexandria database"}, "ground_state": {"method": "r²SCAN", "program": "dft", "energy_above_hull_meV_per_atom": 0, "magnetic_order": "none"}, "notes_on_the_results": {"notes": ["Without the coupling, neither edge is a threefold level that lies clear of the other bands, so no split-off energy is given."]}, "run_times": {"this_property": ["r²SCAN+SOC single point with band energies (26 atoms, 24 k-points, with a search for the band edges over many further k-points): 21 s on 16 vCPUs (AMD EPYC)."]}}